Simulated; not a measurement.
{"formula": "Mg2TeI2", "space_group": "R-3m", "property": "band gap", "method": {"name": "HSE06, without phonons or spin–orbit coupling, but for the values that name the coupling", "program": "dft", "known_error": "In our tests on 150 semiconductors to which it gave 1 to 4 eV, HSE06 missed the measured gap by 0.3 eV on average, and was up to about 1 eV too narrow in ionic ones."}, "notes": ["The change that spin–orbit coupling makes to the gap is from HSE06 made self-consistent with it.", "In our tests on 16 gaps under 4 eV, HSE06 with the coupling was 0.2 eV narrower than measured on average, and it can be 1 eV narrower in an ionic crystal.", "Coordinates of k are in the reciprocal axes of the conventional cell."], "values": {"band_gap_eV": 2.32, "gap_type": "indirect", "valence_top_at": "Γ", "conduction_bottom_at": "zone-boundary point k = (0.5, 0, 0.5)", "least_direct_gap_eV": 3.14, "least_direct_gap_at": "zone-boundary point k = (0.5, 0, 0.5)", "band_gap_with_spin_orbit_eV": 2.02, "least_direct_gap_with_spin_orbit_eV": 3.02}, "structure": {"cell": {"a": 4.17, "c": 30.85}, "sites": [["Mg", "6c", 0, 0, 0.3892], ["Te", "3a", 0, 0, 0], ["I", "6c", 0, 0, 0.2238]], "relaxed_in": "r²SCAN+rVV10", "starting_structure": "a calculated one, made by putting other elements into a structure from the Materials Project or the Crystallography Open Database and relaxing it with the learned potential PET-OMat"}, "ground_state": {"method": "r²SCAN+rVV10", "program": "dft", "energy_above_hull_meV_per_atom": 16, "band_gap_eV": 2.14, "band_gap_with_spin_orbit_eV": 1.86, "magnetic_order": "none"}, "run_times": {"this_property": ["HSE06 single point with band energies (5 atoms, 100 k-points, bands at 2 k-points): 20 s on 16 vCPUs (Intel Xeon).", "HSE06 single point (5 atoms, 32 k-points): 7 s on 16 vCPUs (Intel Xeon).", "HSE06+SOC single point (5 atoms, 32 k-points): 47 s on 16 vCPUs (Intel Xeon).", "Together these used 20 vCPU-minutes."]}}